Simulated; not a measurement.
{"formula": "KPmO2", "space_group": "R-3m", "property": "refractive index and optical absorption", "method": {"name": "r²SCAN by independent particles, moved to HSE06's gap, without excitons, local fields, phonons or spin–orbit coupling", "program": "our DFT code", "known_error": "We have no test with 4f electrons held in the core, and in our tests on 54 other crystals with direct gaps over 1.2 eV, it missed the refractive index measured below the gap by 3% on average."}, "notes": ["The 4f electrons of Pm are held in the core, so every transition from or to them is missing, and the real crystal can absorb light below these onsets.", "Coordinates of k are in the reciprocal axes of the conventional cell.", "The remaining notes are on the crystal's structure and ground state.", "Pm is calculated as trivalent, with its 4f electrons held in the core, so their moment and levels are left out. Its PAW file is pslibrary's, regenerated with an added f projector that was set by agreement with VASP.", "The gap in r²SCAN is usually too narrow, but the 4f levels that are left out, above all Pr's and Tb's, can really lie inside a wide gap, and make the real one narrower still."], "caution": "The crystal's structure or ground state is in some doubt; see the notes after the results.", "values": {"refractive_index_at_long_wavelengths": 1.83, "electronic_permittivity": 3.36, "refractive_index_at_589_nm": 1.86, "refractive_index_at_589_nm_by_polarisation": {"across c": 1.9, "along c": 1.8}, "birefringence_at_long_wavelengths": 0.088, "birefringence_at_589_nm": 0.096, "abbe_number": 38, "onset_of_direct_absorption_at_1_per_μm_eV": 5.33, "onset_above_band_gap_eV": 0.12, "onset_of_direct_absorption_at_10_per_μm_eV": 5.55, "direct_absorption_at_589_nm_per_μm": 0, "efficiency_of_an_ideal_solar_cell_0.5_μm_thick_by_direct_absorption_percent": 0.0}, "structure": {"cell": {"a": 3.59, "c": 18.695}, "sites": [["K", "3a", 0, 0, 0], ["Pm", "3b", 0, 0, 0.5], ["O", "6c", 0, 0, 0.2306]], "relaxed_in": "r²SCAN", "starting_structure": "a calculated one from the Alexandria database"}, "ground_state": {"method": "r²SCAN", "program": "our DFT code", "energy_above_hull_meV_per_atom": 0, "magnetic_order_without_4f_moments": "none"}, "notes_on_the_results": {"notes": ["Every transition is moved up by 1.05 eV, which makes the least direct gap 5.32 eV, as in HSE06. The band gap in HSE06 is 5.21 eV, and without phonons nothing is absorbed between the two.", "The transition across r²SCAN's least direct gap, at the zone-boundary point k = (0, 0.5, 1), is allowed: its Kane energy 2|p|²/m is 1.07 eV, as a mean over polarisations (1.6 across c and 0.00 along c). Another strong transition lies only 0.07 eV higher, and isn't counted.", "The polarisations' onsets lie close together: their spread, from where one reaches 1 per μm to where all do, is 0.06 eV.", "Up to 12 eV, the mean ε₂, smoothed by 0.1 eV, has peaks of 2.9 at 6.7 eV, 4.0 at 8.2 eV and 4.3 at 10.5 eV.", "The onsets share the error of HSE06's gap. In our tests on crystals other than halides to which it gave 4 to 6 eV, HSE06 missed 14 measured band gaps by 0.4 eV on average, nearly always too narrow, and 28 edges of absorption by as much, either way.", "The remaining notes are on the crystal's structure and ground state.", "Learned potentials relaxed some other structures of this formula and put them higher, and DFT didn't calculate them, so one may still be lower."]}, "run_times": {"this_property": ["Our DFT code, HSE06 single point with band energies (4 atoms, 81 k-points, bands at 5 k-points): 20 s on 16 vCPUs (Intel Xeon).", "Our DFT code, r²SCAN single point with independent-particle optics, 2 runs (4 atoms, 256 k-points): 9 s (1 k-point for the optics, 14 empty bands) and 56 s (20 empty bands, k·p interpolation between the k-points) on 4 vCPUs (Intel Xeon).", "Together these used 9.7 vCPU-minutes."]}}